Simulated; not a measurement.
{"formula": "SrPt3Bi3", "space_group": "P6_3/m", "property": "optical response and colour of a metal", "method": {"name": "r²SCAN+rVV10", "program": "dft", "known_error": "In our tests on 21 metals, its reflectance near 633 nm missed the measured one by 4 percentage points in the median, but by 19 to 28 in copper, TiN and AuAl₂, and in an earlier test by 38 in VN."}, "notes": ["The spectrum is that of independent particles, without local fields or spin–orbit coupling. The free electrons' damping isn't calculated, but taken as 0.1 eV. The transitions between bands are smeared by 0.1 eV, and their lifetimes, which would smooth peaks and dips, are left out.", "A reflectance is a flat surface's at normal incidence, and the colour is that of its mirror reflection in daylight. They and ε are means over polarisations. The film is free-standing and has that mean ε, and the sunlight is AM1.5G. The sphere is far smaller than the wavelength, and a value for a range is a mean over photon energy. The dip is the lowest clear local minimum from 390 to 750 nm, and its place is only rough.", "The lowest plasmon is taken as the first energy at which ε₁ rises through zero with an ε₂ under 2, or under 5 if that zero is sharp. The strongest peak of energy loss can lie far higher. Over 8 eV ε₁ often grazes zero, so the plasmon can be many eV wide, and another zero could have counted. Its energy hasn't been tested against measurement."], "values": {"unscreened_plasma_energy_of_free_electrons_eV": 3.04, "least_unscreened_plasma_energy_over_polarisations_eV": 2.2, "polarisation_of_plasmon_and_onset": "along c", "lowest_plasmon_eV": 11.55, "interband_onset_eV": null, "reflectance_percent": {"450 nm": 40, "550 nm": 50, "633 nm": 51, "650 nm": 50}, "permittivity_at_633_nm": {"ε1": 2.2, "ε2": 19}, "dip_in_reflectance": {"wavelength_nm": 440, "reflectance_percent": 40}, "interband_ε2": {"0.5 eV": 74, "0.75 eV": 41, "1 eV": 24, "1.25 eV": 18, "1.5 eV": 16, "2 eV": 18, "3 eV": 12, "5 eV": 8.1}, "colour_CIELAB": {"L*": 76, "a*": -1, "b*": 9, "C*": 9}, "sunlight_absorbed_by_an_opaque_piece_percent": 47, "daylight_through_a_10_nm_film_percent": 29, "width_of_hyperbolic_range_eV": 0.0, "absorption_of_a_small_sphere_in_water_um2_per_um3": {"400 to 700 nm": 17, "700 to 1350 nm": 7.4}, "mean_interband_ε2_from_800_to_2500_nm": 30}, "structure": {"cell": {"a": 9.324, "c": 4.705}, "sites": [["Sr", "2c", "1/3", "2/3", 0.25], ["Pt", "6h", 0.4495, 0.0546, 0.25], ["Bi", "6h", 0.3045, 0.2584, 0.25]], "relaxed_in": "r²SCAN+rVV10", "starting_structure": "a calculated one from the Alexandria database"}, "ground_state": {"method": "r²SCAN+rVV10", "program": "dft", "energy_above_hull_meV_per_atom": 68, "magnetic_order": "none"}, "notes_on_the_results": {"notes": ["The free electrons' plasma energy is 3.04 eV (2.2 across c and 4.3 along c). The plasmon is given for light polarised along c, where the crystal conducts best. That polarisation's ε₁ first rises through zero at 1.65 eV, but with an ε₂ of 14 that is too damped to count as a plasmon. The lowest zero that is sharp, or has little loss, is the plasmon at 11.55 eV.", "For light polarised along c, the ε₂ of the transitions between bands is already over 1 at 0.3 eV, the lowest energy that is looked at, so no onset is given. A clear window, in which it stays under 1 just above the plasmon, is looked for only where the plasmon lies under 5 eV.", "At 633 nm, by axis, ε is 3.7 + 18i across c and −0.84 + 19i along c. Depending on the polarisation, it reflects 49% across c and 54% along c, a contrast of 5 points.", "The absorption of a small sphere of it in water has no strong, clear peak between 0.5 and 5 eV, but rises to 58 μm² per μm³ by 5 eV. The sphere's plasmon needs ε₁ near −3.5 and a small ε₂.", "From 4.49 eV to 5.04 eV, ε₁ is negative for one polarisation and positive for another, and that is the widest of several such stretches. But to count as hyperbolic it has to be larger in size than ε₂ in both, and no such range is 0.05 eV wide. Within that stretch it comes nearest at 4.68 eV, where ε is 0.72 + 7.3i across c and −1.1 + 9.6i along c."]}, "run_times": {"this_property": ["r²SCAN+rVV10 single point with independent-particle optics (14 atoms, 225 k-points, 250 bands, k·p interpolation between the k-points): 38 s on 16 vCPUs (AMD EPYC)."]}}